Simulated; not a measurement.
{"formula": "CuAlTe2", "space_group": "I-42d", "property": "relaxed structure and ground state", "method": {"name": "r²SCAN+D3", "program": "dft", "in_general": "The crystal is relaxed with density functional theory in a plane-wave PAW code, using r²SCAN+D3, with spin. That is r²SCAN, a meta-GGA functional, with the D3(BJ) correction for dispersion forces. DFT starts from a learned potential's guess (PET-MAD or PET-OMat) where that lies near the starting structure, and from the starting structure too where the guess goes far. A few collinear magnetic orders are tried wherever a moment survives, and the relaxation keeps the starting symmetry unless such an order lowers it. All this is at 0 K, for perfectly ordered crystals, without zero-point energy, spin–orbit coupling or a Hubbard U. D3 adds an attraction between pairs of atoms, whose strength goes by their elements and their numbers of neighbours. It is used with Becke–Johnson damping and without its three-body term. D4 has one, but its pair terms differ too, since they depend on charges and have other fitted numbers. In the binding between layers, chains or molecules, that difference outweighed the triples in about half of 38 crystals that we compared. For some elements the pairs' strength can change abruptly with the number of neighbours, which put steps of up to 75 meV per atom in the energies of their measured crystals as we scaled the cells. Such steps turned up with Cr, Mn, Fe, Co, Ni, Ge, Mo, Tc, Ru, Pd, In, Sn, W, Re, Tl and Pb, though seldom with some of them.", "caveats": ["Spin–orbit coupling, which is left out, may narrow this gap. In our tests on 257 tellurides, pooled over methods from PBE and r²SCAN to hybrids and G₀W₀, it took 0.2 eV off the gap in the median, and up to 0.6."]}, "structure": {"cell": {"a": 6.006, "c": 11.938}, "sites": [["Cu", "4a", 0, 0, 0], ["Al", "4b", 0, 0, 0.5], ["Te", "8d", 0.2413, 0.25, 0.125]], "relaxed_in": "r²SCAN+D3", "starting_structure": "a calculated one from the Materials Project", "before_relaxation": {"space_group": "I-42d", "cell": {"a": 6.035, "c": 12.012}, "sites": [["Cu", "4a", 0, 0, 0], ["Al", "4b", 0, 0, 0.5], ["Te", "8d", 0.2416, 0.25, 0.125]]}}, "values": {"volume_Å3_per_atom": 26.92, "density_g_per_cm3": 5.33, "formation_energy_eV_per_atom": -0.387, "band_gap_eV": 1.74, "least_direct_gap_eV": 1.75, "magnetic_order": "none"}, "measured": ["Measured at an unlisted temperature: a = 5.976 Å and c = 11.804 Å (Hahn et al., Zeitschrift für anorganische und allgemeine Chemie 271, 153, 1953; COD 1542203). The relaxed volume is 2.1% larger. Only the cell is compared, since that entry's coordinates are uncertain."], "notes_on_the_results": {"notes": ["Relaxed CuAlTe₂: space group I-42d, 8 atoms in the primitive cell, 26.92 Å³ per atom, 5.33 g/cm³", "Neighbours: Cu has 4 Te at 2.57 Å [CuTe₄ tetrahedron]. Al has 4 Te at 2.63 Å [AlTe₄ tetrahedron]. Te has 2 Cu at 2.57 Å and 2 Al at 2.63 Å.", "Formation energy: −0.387 eV per atom, from fcc Cu (space group Fm-3m), fcc Al (space group Fm-3m) and trigonal Te (space group P3_121).", "Magnetism: no moments survive from a start with parallel spins.", "Band gap (r²SCAN+D3): 1.74 eV, indirect, from Γ to a point near k = (0.14, 0, 1). The least direct gap is 1.75 eV, at Γ. Spin–orbit coupling, which is left out, may narrow this gap. In our tests on 257 tellurides, pooled over methods from PBE and r²SCAN to hybrids and G₀W₀, it took 0.2 eV off the gap in the median, and up to 0.6. Here k is in the reciprocal axes of the conventional cell."]}, "run_times": {"this_calculation": ["r²SCAN+D3 single point, 2 runs (8 atoms): 10 s (75 k-points, spin-polarised) and 13 s (200 k-points) on 4 vCPUs (AMD EPYC).", "r²SCAN+D3 relaxation (8 atoms, 75 k-points, 5 steps): 13 s on 4 vCPUs (AMD EPYC).", "r²SCAN+D3 single point with band energies, 3 runs (8 atoms, 75 k-points): from 10 s (bands at 30 k-points) to 13 s (bands at 49 k-points) on 4 vCPUs (AMD EPYC), summing to 33 s.", "s-dftd3, D3 dispersion energies at several volumes (8 atoms): 1 s on 4 vCPUs (Intel Xeon).", "Together these used 4.7 vCPU-minutes."]}}